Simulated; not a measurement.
{"formula": "K2NaAlH6", "space_group": "Fm-3m", "property": "orbital make-up of the electronic states", "method": {"name": "r²SCAN, with Löwdin's projections of the states", "program": "our DFT code", "known_error": "In our tests on 61 crystals, our DFT code and VASP agreed within 0.05 eV on a centre and 1 point on a share nine times in ten, but another choice of orbitals often changes a share by 10 to 60% of itself, and typically moves a centre by 0.1 eV, or by 0.3 for an early metal's d and 0.7 for a metal's p."}, "notes": ["Our DFT code projects the states on free atoms' orbitals, made orthogonal by Löwdin's method, and our own script averages over energy, so counts and shares are approximate.", "A shell's centre is the mean energy of the middle 80% of its filled states, over all its element's atoms, and its marks are the means around their 10% and 90% points. Its count includes its share of the bonds, so a formally empty shell has one too.", "Energies are from the valence-band top, and states are counted down to −12 eV, or −17 for K 3p and Al 3p. A shell may have gaps between its marks, so its centre is a mean and needn't be a level. Weight in a distant band can pull a mark far out, and the centre too.", "The shares of the highest filled and the lowest empty state are means over any states that are degenerate with them. Those within 0.3 eV can differ, since a flatter band nearby can outweigh that state.", "The remaining notes are on the crystal's structure and ground state.", "The gap in r²SCAN is typically 20 to 30% too narrow, by our tests."], "caution": "Some of these results are doubtful; see the notes after them.", "values": {"filled_shells": {"K 3p": {"electrons_per_atom": 6.0, "centre_eV": -13.1, "lower_mark_eV": -13.2, "upper_mark_eV": -13.0}, "Al 3p": {"electrons_per_atom": 2.2, "centre_eV": -2.62, "lower_mark_eV": -3.4, "upper_mark_eV": -2.3}, "H 1s": {"electrons_per_atom": 1.4, "centre_eV": -1.94, "lower_mark_eV": -5.0, "upper_mark_eV": -0.4}}, "shares_within_0.3_eV_of_the_valence_band_top_percent": {"H 1s": 97, "the rest": 3}, "shares_within_0.3_eV_of_the_conduction_band_bottom_percent": {"H 1s": 1, "Al 3p": 1, "the rest": 98}, "shares_of_the_highest_filled_state_percent": {"H 1s": 98, "the rest": 2}, "shares_of_the_lowest_empty_state_percent": {"the rest": 100}}, "structure": {"cell": {"a": 8.043}, "sites": [["K", "8c", 0.25, 0.25, 0.25], ["Na", "4a", 0, 0, 0], ["Al", "4b", 0.5, 0.5, 0.5], ["H", "24e", 0.2807, 0, 0]], "relaxed_in": "r²SCAN", "starting_structure": "a calculated one from the Materials Project"}, "ground_state": {"method": "r²SCAN", "program": "our DFT code", "energy_above_hull_meV_per_atom": 0, "magnetic_order": "none"}, "notes_on_the_results": {"notes": ["The highest energy at which K 3p holds most of the states is −12.95 eV, and the next band begins 6.45 eV above that.", "The rest of the states lies in shells that aren't named, such as most elements' outer s, or in no orbital, as between the atoms. At the conduction-band bottom it is so large that the named shells are a poor description. Most metals' empty p shells aren't projected on, so their neighbours' counts and shares take in part of that weight."]}, "run_times": {"this_property": ["Our DFT code, r²SCAN single point with density of states (10 atoms, 6×6×6 k-mesh, 12×12×12 k-mesh for the density of states): 4 s on 16 vCPUs (Intel Xeon)."]}}